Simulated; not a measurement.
{"film": "Ir", "face": "Ir(111)", "precursor": "Ir(CH2CHCH2)3", "co_reactants": ["(CH3)3CNH2"], "about": "A calculated cycle of thermal atomic layer deposition (ALD), in growth on one face of the film itself, so it says nothing of nucleation on another material. Its values are calculated, and use a measurement only where they say so. The precursor and the process may never have been tried, and volatility wasn't calculated. * marks an adsorbed species, (g) a gas and (s) a solid. Formulas show which atoms are joined, and no multiple bonds.", "caveat": "In rev-vdW-DF2's tests of this slab with Cl, CO and an adatom, a finer k-mesh than the energies' moved an energy of adsorption by up to 0.02 eV (1.0%), a wider cell (where the site was the same) by 0.05 eV (2.3%), and more held layers by 0.06 eV (2.9%), where the percentages are of those energies' mean size.", "series": ["Thermal ALD on Ir(111) with (CH3)3CNH2, in which the metal's precursor changes", "Thermal ALD on Ir(111) from Ir(CH2CHCH2)3, in which the co-reactant changes", "Thermal ALD from Ir(CH2CHCH2)3 and (CH3)3CNH2, in which the film or its face changes"], "conditions": "Ir(CH2CHCH2)3 at 10 Pa for 2 s, then (CH3)3CNH2 at 100 Pa for 10 s, each followed by 5 s in vacuum.", "method": {"slab": "The slab was cut from the crystal at rev-vdW-DF2's lattice (a = 3.859 Å), and is 11.1 Å thick, with its lowest 67% of atoms held.", "dft": "Plane-wave PAW DFT in our DFT code. Each adsorbed fragment and each step was calculated alone on a slab about 11 to 14 Å wide. Learned potentials proposed poses and paths, and rev-vdW-DF2 gave the structures and the adsorbates' harmonic vibrations. r²SCAN+rVV10, optB88-vdW and RPBE are single points on those. optB88-vdW is close kin to rev-vdW-DF2, so their agreement shows little. RPBE has no dispersion, and can leave a molecule unbound on those structures, which acts as a false barrier to its landing, so its kinetics means little for bulky precursors.", "network": "The steps were listed by rule: the loss of each ligand, the scissions of small fragments, chosen transfers of H and of ligands, and the ways to volatile products. A step outside that list may be faster. A metal complex or silane that any of our cycles doses is taken only in the pose in which it lands, even where a step makes it on the face. Some have a form that is lower by 0.2 to about 2 eV, so such a step can be far too slow. A larger ligand breaks down only by the one or two routes that a rough search with the learned potential PET-MAD found easiest, and takes H in one order. That choice matters: for one Ru precursor, adding other cycles' carbon fragments cut the growth 7 to 600 times, and the precursor's own deposition thousands of times.", "rates": "Harmonic transition-state theory, on the adsorbates' own modes less a saddle's lowest, with those under 50 cm⁻¹ raised to that, and ideal gases with their full entropy. There's no tunnelling, and equivalent paths count once. Diffusion and a molecule's landing in its adsorbed state are assumed to have no barrier. An atom joins or leaves a solid, with no barrier, as a bare adatom. On a flat face a lone one usually lies well above the solid, so the last ligand may leave more easily at a real step or island. A metal atom can also do so with one of the face's O, as at a kink, and in a further run with one halogen. Either can give etching, which may or may not be real. Where DFT's layers of a compound film's own elements, or of Al or Zn, gather into islands, atoms also pass straight between those and the solids, which can speed etching as well as growth, though a step's values are a lone adatom's. Other atoms first have to leave theirs.", "simulation": "Our own mean-field rate equations, with 15 sites a nm² and nothing fitted to measurements, ran from the clean face for up to 100 cycles. Residues can go on building up for thousands, so even a growth that isn't marked as still changing may later fall, or stop. By-products never return, one with a metal, Si or B but no C or H leaves no faster than its vapour pressure in that functional allows (where it isn't also a reactant, and the calculated solids and 100 Pa of O2 can make it up; RPBE's is often many powers of ten above the others', and can give false etching), and the face keeps its structure. In a cycle, residues stay on top and block the face, and a solid that their chemical potentials favour is only noted. The precursor was also run by itself, on the steps that all its cycles on this face share, and once more with its metal's carbides, nitrides, oxides and phosphides free to grow and one atomic layer of the film within reach. Any carbon of its own can also become graphite, with no barrier, in a third such run, and in no other. In those three its own O, and its N except on a nitride, are crowded as its other fragments are. No other solid has a surface of its own, so the model can miss the growth of an oxide that ends a real window. The cycles ended sooner only where they repeated exactly, or were very slow to integrate. Any others are marked as still changing if their deposit varied by over 5% plus 0.005 atoms a nm² in the last 30, unless they swing. A swing's mean can depend on the time steps. Bare foreign adatoms that are under 1e-20 a site name no solid, unless the face also holds islands of them, or bare carbon chains.", "crowding": "A fragment's binding weakens as in DFT's layers of it, or of one with the same two or more atoms other than H, and steeply beyond the densest, which a small cell can make too sharp for a large ligand. Any other, and NH3, is raised by the layer's spreading pressure times its van der Waals footprint, and if it's volatile by at most its binding. Any attraction in DFT's layers is left out, unless single atoms gather into islands. A gas with a calculated vapour pressure counts as volatile above 1e-4 Pa, a sharp switch that can itself start or stop the growth. Only this cycle's own layers lend their curves, so another cycle on this face may crowd the same fragment differently. A molecule that may lie on top of the layer takes almost no room, so one that evaporates slowly can pile up past a layer. A metal complex's saddle is raised as its reactants are, and any other by the mean of its two sides. There are no hydrogen bonds between unlike species, so NH3 and H2O are hindered too much. In 5678 of our rev-vdW-DF2 calculations of a fragment or a saddle in a layer of another, made after this rule was chosen, the mean rise was 0.52 eV, and 0.80 eV by this rule, whose mean error was 0.50 eV (77% of the rises' mean size). 40% of those layers were of O, CO, Cl or F, and 75% on pure metals. A full layer can jam, since a step's products need their whole size in it, which can give a false lack of growth. Growth can be very sensitive to those sizes: making one residue 7% smaller cut one cycle's a hundredfold, and giving fragments that differ only in H their own sizes, in place of one, moved some onsets by over 200 K, in several functionals alike. The model also assumes that H crowds only H, that bare metal atoms crowd only each other, that a co-reactant's own O, N, halogen, Si, B, Al or Zn species crowd only each other (but for O beside a halide or oxide precursor), and that all the rest crowd each other. In DFT's layers those groups do crowd each other. The assumption stands in for a real layer's defects and for reactions on top of it, so the groups' amounts can add up to more than a real face holds. One further run has a single group. Where a layer was calculated in two cells, and its lone fragment binds more strongly in the wider one than in the narrower, that gain is left out, as is any smaller repulsion."}, "checks_against_measurements": ["This model missed our pass mark against published processes (70% of each outcome right, and temperatures within 50 K, better than guessing their median and 75% in order). So did an earlier version, whose cases guided its changes. It ran at its own doses, on flat faces, and is fitted to no case, but wasn't built blind to any. Growth counted, self-limited or not, at any temperature that the paper tried, unless one foreign solid stayed favoured. The figures are rev-vdW-DF2's. Its new cases are too few for a pass. Of 6 processes that grew the metal, it grew it in 3, but all of those are just old cases with one more dose. In 6 that grew an oxide or a nitride, it grew no metal, but nothing else either. For 7 precursors, its temperatures of decomposition were a mean 219 K from the published ones (42% of the absolute temperature; +162 K with its sign), or 120 K (23%; +40 K) if their carbon can become graphite, against 85 K for guessing their median. Many of the published ones are only upper bounds, and one is disputed. On the old cases, which are no test of the changes, it grew the metal in 19 of the 24 that did (RPBE in 4, and rev-vdW-DF2 in 2 if every adsorbate crowds every other), and wrongly in 3 of the 11 that didn't. It was off by 78 K (16%; +58 K) in 18 lowest reported temperatures of growth, against 47 K for guessing, and by 267 K (50%; +255 K) in 8 of decomposition, or 126 K (24%; +37 K) with graphite, against 86 K. Temperatures outside 50 to 650 °C count as those ends, and without graphite 9 of the 15 precursors didn't decompose below 650 °C. Most of the processes that grew the metal burn the ligands of Ru, Rh or Ir, and none confirms the model's growth from a chloride, or of a silicide or an aluminide.", "Against the tabulated enthalpies of 26 whole reactions of 12 precursors (halides, carbonyls and RuO₄), for each molecule of precursor, the mean absolute error was 1.57 eV (47% of the mean size) in rev-vdW-DF2, 1.59 (47%) in r²SCAN+rVV10, 1.94 (57%) in optB88-vdW and 1.76 (52%) in RPBE. Every one was too far uphill in every method, so the methods' spread doesn't show this error. VASP repeated three of them in all but RPBE, and was a further 0.05 to 0.36 eV uphill (2% to 13% of the error). In rev-vdW-DF2, 93 differences between them of over 0.3 eV (5.1 on average) were 15% off, and 95% had the right sign. So rev-vdW-DF2 missed our pass mark (0.5 eV and 15%). For 3 that burn two precursors' ligands, the mean absolute error was 5.53 eV (8.9% of the mean size) in rev-vdW-DF2, 4.46 (7.1%) in r²SCAN+rVV10, 5.67 (9.1%) in optB88-vdW and 4.88 (7.8%) in RPBE. So rev-vdW-DF2 missed our pass mark (the same).", "Against 15 barriers of small molecules on Ru, Rh, Ir and NiAl, derived from measurements (three are those of functionals that match molecular beams, one of them RPBE), the mean absolute error was 0.41 eV (46% of the mean size) in rev-vdW-DF2, 0.50 (55%) in r²SCAN+rVV10, 0.35 (39%) in optB88-vdW and 0.16 (18%) in RPBE. On average rev-vdW-DF2 put the 7 from the gas 0.56 eV (77%) too low, the 5 splittings on the surface 0.29 eV (31%) too low and the 3 recombinations 0.28 eV (22%) too high. In rev-vdW-DF2, 29 differences between them of over 0.2 eV (0.87 on average) were 58% off, and 86% had the right sign. So rev-vdW-DF2 missed our pass mark (0.2 eV and 25%, with differences under 50% off and 85% right in sign). RPBE met it. Trends between faces are barely tested. No measured case had a halogen, a precursor or a large ligand, or was on Mo or a silicide.", "Against 9 binding energies of H, O and small molecules on Ru, Rh and Ir, derived from measurements, the mean absolute error was 0.33 eV (29% of the mean size) in rev-vdW-DF2, 0.49 (43%) in r²SCAN+rVV10, 0.33 (29%) in optB88-vdW and 0.29 (25%) in RPBE. In rev-vdW-DF2, all of them were too strong. RPBE's error is mostly that of NH₃ and two alkanes, which it binds too weakly or not at all. In rev-vdW-DF2, 7 differences between them of over 0.2 eV (0.61 on average) were 25% off, and 100% had the right sign. So rev-vdW-DF2 missed our pass mark (0.2 eV and 25%, with differences under 50% off and 85% right in sign). Trends between faces are barely tested. No measured case had a halogen, a precursor or a large ligand, or was on Mo or a compound."], "this_network": {"fragments": 71, "steps": {"with a saddle": 112, "with an estimated top": 4}, "layers": 12}, "how_steps_are_given": "Each functional's list is the reaction energy and the barrier (electronic, in eV), and log10 of the rate constant per second at 200, 300 and 400 °C. All are for the bare face, and count from reactants that lie apart, so crowding changes them. A rate is the constant times each reactant's coverage, and a landing's is for one site at its dose's pressure. The bonds and the prefactor are rev-vdW-DF2's, and the prefactor goes with the electronic barrier at 300 °C. The lists of fastest steps rank only scissions, chosen transfers and desorption, and not additions or most other reverse steps, which may be faster.", "cycle": {"simulation": "rev-vdW-DF2's at 400 °C", "outcome": "no growth of Ir, with solid C favoured", "route": "A closed route for one unit of film, which doesn't run at any useful rate. It's pieced together from the commonest steps in any of that simulation's cycles, with a preference for taking up a co-reactant and for ordinary by-products.", "net": {"reaction": "Ir(CH2CHCH2)3(g) + 3/4 (CH3)3CNH2(g) → Ir(s) + 45/16 CH3C(CH2)CH3(g) + 3/4 HCN(g)", "electronic energy, and free energy at 200, 300 and 400 °C with each gas at 1 bar, in eV": {"rev-vdW-DF2": [-1.04, -2.76, -3.09, -3.42], "r²SCAN+rVV10": [-0.92, -2.64, -2.97, -3.3], "optB88-vdW": [-1.12, -2.84, -3.17, -3.5], "RPBE": [-1.51, -3.23, -3.56, -3.89]}, "agreement": "The functionals agree on the sign at 300 °C, where they differ by up to 0.59 eV, or 18% of its mean size.", "by_other_methods": {"about": "Enthalpy at 298 K, partly from measurement. The gases and the solid's free atoms are in each method, in Gaussians, with rev-vdW-DF2's vibrations. The atoms condense by their elements' measured enthalpies of sublimation (CRC Handbook, 2000), and a compound forms from its elements in rev-vdW-DF2. It has no spin–orbit coupling, whose lowering of a heavy atom would put deposition further downhill. No rate or simulation uses it. Against the tabulated enthalpies of 12 reductions of gaseous halides and oxides by H₂, the mean absolute error was 0.46 eV (20% of the mean size) in ωB97M-V, 0.55 (23%) in ωB97M(2) and 0.35 (15%) in CCSD(T). So ωB97M-V missed our pass mark (0.5 eV and 15%). On the 26 reactions by which the slabs' methods were checked, the mean absolute error was 0.72 eV (21% of the mean size) in ωB97M-V, 0.85 (25%) in ωB97M(2) and 0.32 (9.4%) in CCSD(T). On the 3 that burn ligands, the mean absolute error was 1.68 eV (2.7% of the mean size) in ωB97M-V, 1.68 (2.7%) in ωB97M(2) and 0.32 (2.1%) in CCSD(T) (on the 1 that gave a value). No scored case had Rh or Ir.", "enthalpy_at_25_°C_eV": {"CCSD(T)": -0.91, "ωB97M-V": -1.11, "ωB97M(2)": -0.33}}}, "doses": [{"dose": "Ir(CH2CHCH2)3", "sum": "Ir(CH2CHCH2)3(g) + 6.234 C2* → Ir(s) + 33/16 CH3C(C)C* + 4.406 CHCHC*", "steps": [{"step": "Ir(CH2CHCH2)3(g) → Ir(CH2CHCH2)3*", "rev-vdW-DF2": [-1.47, 0.0, 3.7, 3.6, 3.6], "r²SCAN+rVV10": [-1.8, 0.0, 3.7, 3.6, 3.6], "optB88-vdW": [-1.54, 0.0, 3.7, 3.6, 3.6], "RPBE": [0.05, 0.05, -2.1, -1.9, -1.8]}, {"step": "Ir(CH2CHCH2)3* → Ir(CH2CHCH2)2* + CH2CHCH2*", "note": "Its top isn't a converged saddle, but is held where a learned potential's was.", "rev-vdW-DF2": [-3.04, 0.26, 10.5, 10.9, 11.2], "r²SCAN+rVV10": [-3.44, 0.1, 12.3, 12.3, 12.4], "optB88-vdW": [-2.91, 0.38, 9.3, 9.9, 10.3], "RPBE": [-2.09, 1.09, 1.7, 3.6, 5.0], "log10_prefactor": 13.2}, {"step": "Ir(CH2CHCH2)2* → Ir(CH2CHCH2)(CH2CHCH)* + H*", "rev-vdW-DF2": [-0.34, 0.4, 9.6, 10.1, 10.5], "r²SCAN+rVV10": [-0.47, 0.34, 10.3, 10.7, 11.0], "optB88-vdW": [-0.29, 0.51, 8.4, 9.2, 9.7], "RPBE": [-0.25, 0.5, 8.5, 9.2, 9.8], "bonds_at_the_saddle": "C–H 1.48 Å", "log10_prefactor": 13.7}, {"step": "Ir(CH2CHCH2)(CH2CHCH)* → Ir(CH2CHCH2)* + CH2CHCH*", "rev-vdW-DF2": [0.07, 0.47, 8.6, 9.5, 10.1], "r²SCAN+rVV10": [0.1, 0.56, 7.7, 8.7, 9.5], "optB88-vdW": [0.12, 0.48, 8.5, 9.4, 10.1], "RPBE": [-0.21, 0.3, 10.5, 11.1, 11.5], "bonds_at_the_saddle": "Ir–C 2.75 Å", "log10_prefactor": 13.7}, {"step": "Ir(CH2CHCH2)* → Ir(CH2CHCH)* + H*", "rev-vdW-DF2": [0.27, 0.88, 4.0, 5.5, 6.5], "r²SCAN+rVV10": [0.2, 0.84, 4.5, 5.8, 6.8], "optB88-vdW": [0.33, 0.98, 3.0, 4.6, 5.7], "RPBE": [0.59, 1.18, 0.8, 2.8, 4.2], "bonds_at_the_saddle": "C–H 1.45 Å", "log10_prefactor": 13.2}, {"step": "Ir(CH2CHCH)* → Ir* + CH2CHCH*", "rev-vdW-DF2": [0.17, 0.84, 3.4, 4.9, 6.0], "r²SCAN+rVV10": [0.16, 0.88, 3.0, 4.6, 5.7], "optB88-vdW": [0.22, 0.88, 3.0, 4.6, 5.7], "RPBE": [0.46, 1.17, 0.0, 2.1, 3.6], "bonds_at_the_saddle": "Ir–C 2.78 Å", "log10_prefactor": 12.3}, {"step": "CH2CHCH2* → CH2CCH2* + H*", "rev-vdW-DF2": [-0.05, 0.4, 9.6, 10.1, 10.5], "r²SCAN+rVV10": [-0.11, 0.35, 10.1, 10.6, 10.9], "optB88-vdW": [0.02, 0.51, 8.5, 9.2, 9.7], "RPBE": [0.02, 0.49, 8.7, 9.4, 9.8], "bonds_at_the_saddle": "C–H 1.49 Å", "log10_prefactor": 13.6}, {"step": "CH2CCH2* → CH2CCH* + H*", "rev-vdW-DF2": [-0.16, 0.41, 9.6, 10.2, 10.6], "r²SCAN+rVV10": [-0.2, 0.37, 10.0, 10.5, 10.8], "optB88-vdW": [-0.1, 0.5, 8.6, 9.3, 9.8], "RPBE": [-0.1, 0.47, 8.9, 9.6, 10.1], "bonds_at_the_saddle": "C–H 1.45 Å", "log10_prefactor": 13.7}, {"step": "CH2CHCH* → CH2CHC* + H*", "times": "2", "rev-vdW-DF2": [-0.2, 0.31, 10.7, 11.1, 11.4], "r²SCAN+rVV10": [-0.25, 0.27, 11.2, 11.5, 11.8], "optB88-vdW": [-0.16, 0.38, 10.0, 10.6, 11.0], "RPBE": [-0.17, 0.35, 10.4, 10.9, 11.2], "bonds_at_the_saddle": "C–H 1.50 Å", "log10_prefactor": 13.9}, {"step": "CH2CCH* → CH2C* + CH*", "rev-vdW-DF2": [-0.63, 0.81, 4.8, 6.3, 7.3], "r²SCAN+rVV10": [-0.77, 0.75, 5.4, 6.8, 7.7], "optB88-vdW": [-0.58, 0.85, 4.3, 5.9, 7.0], "RPBE": [-0.63, 0.81, 4.8, 6.3, 7.3], "bonds_at_the_saddle": "C–C 2.22 Å", "log10_prefactor": 13.4}, {"step": "CH2CHC* → CHCHC* + H*", "times": "2", "rev-vdW-DF2": [0.11, 0.71, 6.8, 7.9, 8.7], "r²SCAN+rVV10": [0.0, 0.63, 7.6, 8.6, 9.3], "optB88-vdW": [0.18, 0.81, 5.6, 7.0, 7.9], "RPBE": [0.2, 0.8, 5.8, 7.1, 8.0], "bonds_at_the_saddle": "C–H 1.46 Å", "log10_prefactor": 14.1}, {"step": "C2* + H* → CHC*", "times": "39/8", "rev-vdW-DF2": [-0.69, 0.75, 5.4, 6.8, 7.7], "r²SCAN+rVV10": [-0.64, 0.8, 4.9, 6.3, 7.3], "optB88-vdW": [-0.75, 0.78, 5.0, 6.5, 7.5], "RPBE": [-0.76, 0.76, 5.2, 6.6, 7.6], "bonds_at_the_saddle": "C–H 1.53 Å", "log10_prefactor": 13.3}, {"step": "CHC* + H* → CH2C*", "times": "17/16", "rev-vdW-DF2": [-0.66, 0.78, 5.0, 6.4, 7.3], "r²SCAN+rVV10": [-0.58, 0.89, 3.8, 5.4, 6.5], "optB88-vdW": [-0.72, 0.78, 4.9, 6.3, 7.3], "RPBE": [-0.75, 0.8, 4.7, 6.1, 7.1], "bonds_at_the_saddle": "C–H 1.60 Å", "log10_prefactor": 13.2}, {"step": "CH2C* + H* → CH3C*", "times": "33/16", "rev-vdW-DF2": [-0.2, 0.73, 5.4, 6.7, 7.7], "r²SCAN+rVV10": [-0.08, 0.77, 4.9, 6.4, 7.3], "optB88-vdW": [-0.26, 0.76, 5.0, 6.4, 7.4], "RPBE": [-0.36, 0.73, 5.4, 6.7, 7.7], "bonds_at_the_saddle": "C–H 1.57 Å", "log10_prefactor": 13.1}, {"step": "CHC* → CH* + C*", "times": "1.406", "rev-vdW-DF2": [-0.72, 0.72, 5.1, 6.4, 7.3], "r²SCAN+rVV10": [-0.79, 0.73, 5.1, 6.4, 7.3], "optB88-vdW": [-0.68, 0.74, 5.0, 6.3, 7.2], "RPBE": [-0.65, 0.76, 4.8, 6.1, 7.1], "bonds_at_the_saddle": "C–C 2.29 Å", "log10_prefactor": 12.8}, {"step": "CHC* + CH* → CHCHC*", "times": "2.406", "rev-vdW-DF2": [0.0, 1.27, -0.5, 1.8, 3.4], "r²SCAN+rVV10": [0.08, 1.4, -1.9, 0.7, 2.5], "optB88-vdW": [-0.05, 1.25, -0.3, 2.0, 3.6], "RPBE": [-0.01, 1.27, -0.6, 1.8, 3.4], "bonds_at_the_saddle": "C–C 2.00 Å", "log10_prefactor": 13.0}, {"step": "C2* → 2 C*", "times": "1.359", "rev-vdW-DF2": [-0.94, 0.96, 2.8, 4.6, 5.8], "r²SCAN+rVV10": [-1.07, 0.96, 2.8, 4.5, 5.8], "optB88-vdW": [-0.92, 0.94, 3.0, 4.7, 5.9], "RPBE": [-0.87, 0.97, 2.7, 4.4, 5.7], "bonds_at_the_saddle": "C–C 2.25 Å", "log10_prefactor": 13.0}, {"step": "CH3C* + C* → CH3CC*", "times": "33/16", "rev-vdW-DF2": [0.75, 1.46, -2.1, 0.6, 2.5], "r²SCAN+rVV10": [0.83, 1.56, -3.2, -0.3, 1.8], "optB88-vdW": [0.71, 1.48, -2.3, 0.4, 2.3], "RPBE": [0.67, 1.44, -1.9, 0.8, 2.7], "bonds_at_the_saddle": "C–C 1.92 Å", "log10_prefactor": 13.4}, {"step": "CH3CC* + C* → CH3C(C)C*", "times": "33/16", "rev-vdW-DF2": [-0.09, 1.01, 2.4, 4.2, 5.5], "r²SCAN+rVV10": [0.06, 1.16, 0.7, 2.9, 4.4], "optB88-vdW": [-0.1, 1.0, 2.5, 4.3, 5.6], "RPBE": [-0.11, 1.0, 2.5, 4.3, 5.6], "bonds_at_the_saddle": "C–C 2.18 Å", "log10_prefactor": 13.1}, {"step": "Ir* → Ir(s)", "reaction_energy_eV": {"rev-vdW-DF2": -1.83, "r²SCAN+rVV10": -1.93, "optB88-vdW": -1.73, "RPBE": -1.72}}]}, {"dose": "(CH3)3CNH2", "sum": "3/4 (CH3)3CNH2(g) + 33/16 CH3C(C)C* + 4.406 CHCHC* → 45/16 CH3C(CH2)CH3(g) + 3/4 HCN(g) + 6.234 C2*", "steps": [{"step": "(CH3)3CNH2(g) → (CH3)3CNH2*", "times": "3/4", "rev-vdW-DF2": [-1.57, 0.0, 5.0, 4.9, 4.9], "r²SCAN+rVV10": [-1.83, 0.0, 5.0, 4.9, 4.9], "optB88-vdW": [-1.62, 0.0, 5.0, 4.9, 4.9], "RPBE": [-0.43, 0.0, 4.1, 3.5, 3.2]}, {"step": "(CH3)3CNH2* → CH3C(CH2)(CH3)NH2* + H*", "times": "3/4", "rev-vdW-DF2": [-0.23, 0.63, 7.0, 8.0, 8.7], "r²SCAN+rVV10": [-0.35, 0.56, 7.8, 8.6, 9.2], "optB88-vdW": [-0.16, 0.75, 5.7, 6.9, 7.8], "RPBE": [0.06, 0.9, 4.2, 5.7, 6.7], "bonds_at_the_saddle": "C–H 1.48 Å", "log10_prefactor": 13.5}, {"step": "CH3C(CH2)(CH3)NH2* → CH3C(CH)(CH3)NH2* + H*", "times": "3/4", "rev-vdW-DF2": [-0.25, 0.37, 10.0, 10.5, 10.9], "r²SCAN+rVV10": [-0.32, 0.31, 10.6, 11.0, 11.3], "optB88-vdW": [-0.17, 0.47, 8.9, 9.6, 10.1], "RPBE": [-0.16, 0.46, 8.9, 9.7, 10.2], "bonds_at_the_saddle": "C–H 1.47 Å", "log10_prefactor": 13.7}, {"step": "CH3C(CH)(CH3)NH2* → CH3C(C)(CH3)NH2* + H*", "times": "3/4", "rev-vdW-DF2": [-0.16, 0.48, 9.4, 10.1, 10.6], "r²SCAN+rVV10": [-0.24, 0.44, 9.9, 10.5, 11.0], "optB88-vdW": [-0.09, 0.55, 8.7, 9.5, 10.1], "RPBE": [-0.1, 0.55, 8.7, 9.5, 10.1], "bonds_at_the_saddle": "C–H 1.50 Å", "log10_prefactor": 14.3}, {"step": "CH3C(C)(CH3)NH2* → CH3C(C)CH3* + NH2*", "times": "3/4", "rev-vdW-DF2": [-0.23, 0.98, 5.4, 7.0, 8.2], "r²SCAN+rVV10": [-0.32, 1.09, 4.2, 6.0, 7.4], "optB88-vdW": [-0.21, 0.89, 6.3, 7.8, 8.9], "RPBE": [-0.14, 0.89, 6.3, 7.8, 8.9], "bonds_at_the_saddle": "C–N 2.55 Å", "log10_prefactor": 15.6}, {"step": "CHCHC* → CHC* + CH*", "times": "4.406", "rev-vdW-DF2": [0.0, 1.27, 0.6, 2.9, 4.5], "r²SCAN+rVV10": [-0.08, 1.32, 0.2, 2.5, 4.1], "optB88-vdW": [0.05, 1.3, 0.4, 2.7, 4.3], "RPBE": [0.01, 1.29, 0.5, 2.8, 4.4], "bonds_at_the_saddle": "C–C 2.00 Å", "log10_prefactor": 14.1}, {"step": "NH2* → NH* + H*", "times": "3/4", "rev-vdW-DF2": [-0.21, 1.04, 3.8, 5.5, 6.6], "r²SCAN+rVV10": [-0.25, 1.05, 3.7, 5.4, 6.6], "optB88-vdW": [-0.19, 1.1, 3.2, 5.0, 6.2], "RPBE": [-0.15, 1.13, 2.9, 4.7, 6.0], "bonds_at_the_saddle": "N–H 1.36 Å", "log10_prefactor": 14.6}, {"step": "2 CH* → C2H2*", "times": "1.828", "rev-vdW-DF2": [0.63, 1.26, -0.6, 1.8, 3.5], "r²SCAN+rVV10": [0.71, 1.31, -1.2, 1.3, 3.0], "optB88-vdW": [0.56, 1.23, -0.3, 2.0, 3.6], "RPBE": [0.58, 1.23, -0.3, 2.0, 3.6], "bonds_at_the_saddle": "C–C 2.33 Å", "log10_prefactor": 12.9}, {"step": "C2H2* → CHC* + H*", "times": "1.828", "rev-vdW-DF2": [0.56, 1.34, 0.8, 3.1, 4.7], "r²SCAN+rVV10": [0.46, 1.27, 1.5, 3.6, 5.2], "optB88-vdW": [0.61, 1.44, -0.3, 2.2, 3.9], "RPBE": [0.61, 1.41, 0.0, 2.4, 4.1], "bonds_at_the_saddle": "C–H 1.48 Å", "log10_prefactor": 14.8}, {"step": "CHC* → C2* + H*", "times": "6.234", "rev-vdW-DF2": [0.69, 1.44, -0.7, 1.7, 3.5], "r²SCAN+rVV10": [0.64, 1.44, -0.7, 1.8, 3.5], "optB88-vdW": [0.75, 1.53, -1.6, 1.0, 2.8], "RPBE": [0.76, 1.52, -1.6, 1.0, 2.9], "bonds_at_the_saddle": "C–H 1.53 Å", "log10_prefactor": 14.4}, {"step": "NH* → H* + N*", "times": "3/4", "rev-vdW-DF2": [0.21, 1.19, 2.1, 4.1, 5.5], "r²SCAN+rVV10": [0.14, 1.21, 2.0, 4.0, 5.4], "optB88-vdW": [0.23, 1.24, 1.6, 3.7, 5.1], "RPBE": [0.23, 1.2, 2.1, 4.1, 5.5], "bonds_at_the_saddle": "N–H 1.41 Å", "log10_prefactor": 14.6}, {"step": "CH3C(C)C* + H* → CH3C(C)CH*", "times": "33/16", "rev-vdW-DF2": [-0.35, 0.51, 7.7, 8.6, 9.2], "r²SCAN+rVV10": [-0.31, 0.53, 7.5, 8.4, 9.1], "optB88-vdW": [-0.4, 0.54, 7.3, 8.3, 9.0], "RPBE": [-0.4, 0.53, 7.5, 8.4, 9.1], "bonds_at_the_saddle": "C–H 1.54 Å", "log10_prefactor": 13.0}, {"step": "CH3C(C)CH* + H* → CH3C(C)CH2*", "times": "33/16", "rev-vdW-DF2": [-0.07, 0.61, 6.4, 7.5, 8.3], "r²SCAN+rVV10": [0.04, 0.64, 6.0, 7.2, 8.0], "optB88-vdW": [-0.15, 0.64, 6.0, 7.2, 8.0], "RPBE": [-0.13, 0.61, 6.3, 7.4, 8.2], "bonds_at_the_saddle": "C–H 1.46 Å", "log10_prefactor": 12.8}, {"step": "CH3C(C)CH2* + H* → CH3C(C)CH3*", "times": "33/16", "rev-vdW-DF2": [0.01, 0.76, 4.9, 6.3, 7.3], "r²SCAN+rVV10": [0.07, 0.78, 4.7, 6.2, 7.2], "optB88-vdW": [-0.05, 0.8, 4.5, 6.0, 7.0], "RPBE": [-0.14, 0.75, 5.0, 6.4, 7.4], "bonds_at_the_saddle": "C–H 1.47 Å", "log10_prefactor": 13.0}, {"step": "CH3C(C)CH3* + H* → CH3C(CH)CH3*", "times": "45/16", "rev-vdW-DF2": [0.61, 0.62, 5.3, 6.6, 7.5], "r²SCAN+rVV10": [0.75, 0.75, 3.7, 5.3, 6.4], "optB88-vdW": [0.55, 0.65, 5.8, 7.0, 7.9], "RPBE": [0.65, 0.65, 4.8, 6.2, 7.2], "bonds_at_the_saddle": "C–H 1.40 Å", "log10_prefactor": 12.0}, {"step": "CH3C(CH)CH3* + H* → CH3C(CH2)CH3*", "times": "45/16", "rev-vdW-DF2": [0.24, 0.48, 7.5, 8.4, 9.0], "r²SCAN+rVV10": [0.3, 0.48, 7.5, 8.4, 9.1], "optB88-vdW": [0.14, 0.52, 7.1, 8.1, 8.8], "RPBE": [0.15, 0.49, 7.4, 8.3, 9.0], "bonds_at_the_saddle": "C–H 1.49 Å", "log10_prefactor": 12.6}, {"step": "CH3C(CH2)CH3* → CH3C(CH2)CH3(g)", "times": "45/16", "rev-vdW-DF2": [1.29, 1.29, 4.5, 6.8, 8.4], "r²SCAN+rVV10": [1.56, 1.56, 1.7, 4.4, 6.4], "optB88-vdW": [1.28, 1.28, 4.6, 6.8, 8.4], "RPBE": [0.03, 0.03, 13.0, 13.1, 13.1], "log10_prefactor": 18.1}, {"step": "CH* + N* → HCN*", "times": "3/4", "rev-vdW-DF2": [0.89, 1.75, -5.2, -1.9, 0.4], "r²SCAN+rVV10": [0.99, 1.85, -6.3, -2.8, -0.4], "optB88-vdW": [0.82, 1.75, -5.2, -2.0, 0.3], "RPBE": [0.8, 1.7, -4.7, -1.5, 0.7], "bonds_at_the_saddle": "C–N 1.71 Å", "log10_prefactor": 13.5}, {"step": "HCN* → HCN(g)", "times": "3/4", "rev-vdW-DF2": [1.42, 1.42, 2.4, 5.0, 6.7], "r²SCAN+rVV10": [1.67, 1.67, -0.2, 2.8, 4.9], "optB88-vdW": [1.27, 1.27, 3.9, 6.2, 7.8], "RPBE": [0.67, 0.67, 10.3, 11.5, 12.3], "log10_prefactor": 17.4}]}]}, "competing_reactions": {"fastest_steps_of_each_reactant_and_ligand": {"Ir(CH2CHCH2)3*": [{"step": "Ir(CH2CHCH2)3* → Ir(CH2CHCH2)2* + CH2CHCH2*", "values": "as above"}, {"step": "Ir(CH2CHCH2)3* → Ir(CH2CHCH2)2(CH2CCH2)* + H*", "rev-vdW-DF2": [-2.81, 0.48, 9.4, 10.1, 10.7], "r²SCAN+rVV10": [-3.15, 0.42, 10.0, 10.6, 11.1], "optB88-vdW": [-2.63, 0.5, 9.1, 9.9, 10.5], "RPBE": [-1.61, 0.49, 9.2, 10.0, 10.5], "bonds_at_the_saddle": "C–H 1.83 Å", "log10_prefactor": 14.3}, {"step": "Ir(CH2CHCH2)3* → Ir(CH2CHCH2)2(CH2CHCH)* + H*", "rev-vdW-DF2": [-2.65, 0.33, 9.6, 10.1, 10.5], "r²SCAN+rVV10": [-3.02, 0.24, 10.6, 10.9, 11.2], "optB88-vdW": [-2.44, 0.4, 8.8, 9.5, 10.0], "RPBE": [-1.4, 0.85, 4.1, 5.6, 6.6], "bonds_at_the_saddle": "C–H 1.40 Å", "log10_prefactor": 13.0}, {"step": "Ir(CH2CHCH2)3* → Ir(CH2CHCH2)3(g)", "rev-vdW-DF2": [1.47, 1.47, 2.5, 5.2, 7.1], "r²SCAN+rVV10": [1.8, 1.8, -1.0, 2.3, 4.6], "optB88-vdW": [1.54, 1.54, 1.8, 4.6, 6.6], "RPBE": [-0.05, 0.0, 13.0, 13.1, 13.1], "log10_prefactor": 18.1}], "(CH3)3CNH2*": [{"step": "(CH3)3CNH2* → CH3C(CH2)(CH3)NH2* + H*", "values": "as above"}, {"step": "(CH3)3CNH2* → (CH3)3CNH2(g)", "rev-vdW-DF2": [1.57, 1.57, 1.7, 4.4, 6.3], "r²SCAN+rVV10": [1.83, 1.83, -1.1, 2.1, 4.4], "optB88-vdW": [1.62, 1.62, 1.2, 4.0, 6.0], "RPBE": [0.43, 0.43, 13.0, 13.1, 13.1], "log10_prefactor": 18.2}], "CH2CHCH2*": [{"step": "CH2CHCH2* → CH2CCH2* + H*", "values": "as above"}, {"step": "CH2CHCH2* → CH2CHCH* + H*", "rev-vdW-DF2": [-0.1, 0.47, 8.6, 9.2, 9.7], "r²SCAN+rVV10": [-0.18, 0.43, 9.0, 9.6, 10.0], "optB88-vdW": [-0.02, 0.59, 7.3, 8.2, 8.8], "RPBE": [-0.01, 0.57, 7.5, 8.3, 8.9], "bonds_at_the_saddle": "C–H 1.47 Å", "log10_prefactor": 13.3}]}, "the_precursor_alone": {"about": "One dose and purge of the precursor on the clean face at 400 °C, in rev-vdW-DF2's simulation.", "gases_given_off_less_taken_up_per_nm2": {"H2(g)": 6.5, "Ir(CH2CHCH2)3(g)": -1.4, "C2H2(g)": 1.1}, "left_on_each_nm2": {"CHCHC*": 2.8, "C*": 0.86, "CH*": 0.49, "C2*": 0.38, "CHC*": 0.086}, "one_of_its_routes": "Ir(CH2CHCH2)3(g) → Ir(s) + 3 CHCHC* + 9/2 H2(g)", "steps": [{"step": "Ir(CH2CHCH2)3(g) → Ir(CH2CHCH2)3*", "values": "as above"}, {"step": "Ir(CH2CHCH2)3* → Ir(CH2CHCH2)2* + CH2CHCH2*", "values": "as above"}, {"step": "Ir(CH2CHCH2)2* → Ir(CH2CHCH2)(CH2CHCH)* + H*", "values": "as above"}, {"step": "Ir(CH2CHCH2)(CH2CHCH)* → Ir(CH2CHCH2)* + CH2CHCH*", "values": "as above"}, {"step": "Ir(CH2CHCH2)* → Ir(CH2CHCH)* + H*", "values": "as above"}, {"step": "Ir(CH2CHCH)* → Ir* + CH2CHCH*", "values": "as above"}, {"step": "CH2CHCH2* → CH2CCH2* + H*", "values": "as above"}, {"step": "CH2CCH2* → CH2CCH* + H*", "values": "as above"}, {"step": "CH2CHCH* → CH2CHC* + H*", "times": "2", "values": "as above"}, {"step": "CH2CCH* → CH2C* + CH*", "values": "as above"}, {"step": "CH2CHC* → CHCHC* + H*", "times": "2", "values": "as above"}, {"step": "CH2C* → CHC* + H*", "rev-vdW-DF2": [0.66, 1.44, -0.1, 2.3, 4.0], "r²SCAN+rVV10": [0.58, 1.46, -0.4, 2.0, 3.8], "optB88-vdW": [0.72, 1.5, -0.8, 1.7, 3.5], "RPBE": [0.75, 1.55, -1.3, 1.3, 3.1], "bonds_at_the_saddle": "C–H 1.60 Å", "log10_prefactor": 14.9}, {"step": "CHC* + CH* → CHCHC*", "values": "as above"}, {"step": "2 H* → H2*", "times": "9/2", "rev-vdW-DF2": [0.96, 1.01, 4.0, 6.0, 7.3], "r²SCAN+rVV10": [1.18, 1.19, 2.2, 4.4, 6.0], "optB88-vdW": [0.88, 0.95, 4.7, 6.5, 7.8], "RPBE": [0.77, 0.93, 4.9, 6.7, 7.9], "bonds_at_the_saddle": "H–H 0.76 Å", "log10_prefactor": 14.9}, {"step": "H2* → H2(g)", "times": "9/2", "rev-vdW-DF2": [0.05, 0.05, 11.1, 11.0, 11.0], "r²SCAN+rVV10": [0.06, 0.06, 11.0, 10.9, 10.9], "optB88-vdW": [0.06, 0.06, 11.0, 10.9, 10.9], "RPBE": [-0.02, 0.0, 11.8, 11.6, 11.5], "log10_prefactor": 11.4}, {"step": "Ir* → Ir(s)", "values": "as above"}]}, "by_thermodynamics": {"about": "Each reactant's most favourable overall reaction by itself or with the film, whatever its rate, among the calculated solids and this network's gases, by rev-vdW-DF2's free energy at 300 °C.", "Ir(CH2CHCH2)3": {"reaction": "Ir(CH2CHCH2)3(g) → Ir(s) + 21/4 C(s) + 15/4 CH4(g)", "electronic energy, and free energy at 200, 300 and 400 °C with each gas at 1 bar, in eV": {"rev-vdW-DF2": [-5.59, -7.32, -7.64, -7.96], "r²SCAN+rVV10": [-5.74, -7.47, -7.79, -8.11], "optB88-vdW": [-5.63, -7.36, -7.69, -8.0], "RPBE": [-5.03, -6.76, -7.09, -7.4]}, "agreement": "The functionals agree on the sign at 300 °C, where they differ by up to 0.70 eV, or 9% of its mean size."}, "(CH3)3CNH2": {"reaction": "(CH3)3CNH2(g) → 5/4 C(s) + 1/2 N2(g) + 11/4 CH4(g)", "electronic energy, and free energy at 200, 300 and 400 °C with each gas at 1 bar, in eV": {"rev-vdW-DF2": [-0.53, -2.19, -2.48, -2.77], "r²SCAN+rVV10": [-0.49, -2.15, -2.44, -2.73], "optB88-vdW": [-0.62, -2.29, -2.58, -2.87], "RPBE": [-0.92, -2.58, -2.88, -3.17]}, "agreement": "The functionals agree on the sign at 300 °C, where they differ by up to 0.44 eV, or 17% of its mean size."}}, "decomposition_in_the_gas": {"method": "Single points in Gaussian bases in our DFT code, on PBE0-D3(BJ) structures, for the single steps that a search with the learned potential OrbMol-v2 found likeliest. Saddles have transition-state theory's rates, and bonds that break without one a ceiling, from rejoining at every collision. The rates are for 10 Pa of the vapour in 100 Pa of N2, and are forward ones alone, so less is lost where the products rejoin. Surfaces, chains and routes of several steps aren't counted, and can be far faster. Against 5 measured rates of silanes' and aluminium alkyls' eliminations at high pressure, the rates were off by a mean factor of 18.1 in ωB97M-V, 19.8 in PBE0-D3(BJ) and 86.0 in r²SCAN-D4. As free-energy barriers, in ωB97M-V, 8 differences between them of over 0.2 eV (0.68 on average) were 29% off, and 100% had the right sign. So ωB97M-V missed our pass mark (tenfold, with differences under 50% off and 85% right in sign). No transition metal's rate was checked, nor the slowing at low pressure. These rates aren't in the simulation.", "Ir(CH2CHCH2)3": {"no_result": "It isn't given here."}, "(CH3)3CNH2": {"fastest_at_400_°C": "(CH3)3CNH2 → CH3C(CH3)NH2 + CH3", "log10 of a ceiling on the calculated channels' forward rate per second at 200, 300 and 400 °C": {"ωB97M-V": [-17.9, -11.6, -7.0], "PBE0-D3(BJ)": [-16.1, -9.9, -5.6], "r²SCAN-D4": [-13.8, -7.9, -3.9], "ωB97M(2)": [-18.6, -12.3, -7.6], "CCSD(T)": [-18.3, -11.8, -7.1]}}}}, "simulated_growth": {"about": "Simulated every 25 °C. Growth is the metal's atoms a nm² in the last cycle, and counts from 0.15. It's unlimited, as in chemical vapour deposition, if it's over 30 or if a dose of the precursor by itself still deposits over a quarter as much after 200 to 1,900 s of it, on the shared steps, which lack any traps or routes that this cycle's add. That deposit may then still be changing, by tenfold or more. What one reactant deposits otherwise is named at about that share, and etching is a net loss of the metal. Such rates assume an endless supply of gas. Self-limited growth needn't be saturated, since the cycle may clear the residues that stop a reactant by itself. A window is where growth is self-limited, the metal's share of the deposit is within 9 at.% of the film's, the precursor doesn't go on depositing with its residues, and no foreign solid is named. One is named only if it's favoured at the end of every dose (in unlimited growth, of the precursor's), among the elements and the incomplete set of compounds, nearly all binary, that were calculated. The face also has to hold over one atom a nm² of each of its foreign elements, even if only in whole ligands, so a solid may be favoured within a window too. Of several, the one that gains most for each of its atoms is named, though another may be more stable. All four functionals put every checked deposition from a halide, a carbonyl or RuO4 too far uphill, by about half of its enthalpy's mean size, so a lack of growth, or etching, may be false even where they agree.", "doubt": "As the precursor lands, a ligand already lets go of much of its hold on the metal, so its binding includes that, and its first barriers aren't those of the whole molecule. Whether a search finds such a form is partly chance, and can make similar precursors' binding differ by over 2 eV. The precursor's carbon has no sink in the model's main runs, so any that stays shuts the face, and limits the growth by assumption. A lack of deposition by the precursor alone, or a window's upper end, is therefore no sign that it's stable. In the other limit, if its carbon can also become graphite with no barrier, which may be too easy, the precursor alone first goes on depositing at 200 °C in rev-vdW-DF2. Only bare C atoms and chains become graphite, so any other fragments can jam the face, and delay that by over 100 K.", "rev-vdW-DF2": {"outcomes": {"50 to 400 °C": "no growth of Ir, with solid C favoured", "425 to 650 °C": "unlimited growth, with solid C favoured"}, "°C": [100, 150, 200, 250, 300, 350, 400], "Ir in a cycle": [0, 0, 0.0095, 0.018, 0.0051, 0.032, 0.1], "Ir from the precursor alone, with no sink for its carbon": [0, 0, 0.0084, 0.017, 0.035, 0.084, 0.23], "Ir from the precursor alone, if its residues can form solids, and its carbon graphite, with no barrier": [0, 0, 2.0, 4.4, 37, 570, 6700], "still_changing_in_the_last_cycle": "300 °C", "C left in broken ligands by its first dose": [9.0, 12, 12, 12, 12, 11, 10], "at_400_°C_where_the_cycles_give_no_growth": {"left_on_each_nm2": {"CH3C(C)C*": 3.9, "N*": 0.94, "C*": 0.19, "CH*": 0.1}, "most_limiting_step": "Ir(CH2CHCH2)3* → Ir(CH2CHCH2)2* + CH2CHCH2*, in the dose and purge of Ir(CH2CHCH2)3. Its barrier on the bare face is 0.26 eV. Made ten times faster both ways, it raises the growth a few cycles later from 0.1 to 0.46, the most of 32 tried that pile up no residue. Over the last 20 of 200 more cycles the mean growth is 0.46 with that haste, and 0.1 without."}}, "r²SCAN+rVV10": {"outcomes": {"50 to 400 °C": "no growth of Ir, with solid C favoured", "425 to 650 °C": "unlimited growth, with solid C favoured"}, "°C": [100, 150, 200, 250, 300, 350, 400], "Ir in a cycle": [0, 0, 0.0057, 0.035, 0.07, 0.012, 0.08], "Ir from the precursor alone, with no sink for its carbon": [0.028, 0, 0, 0.026, 0.2, 0.69, 1.1], "Ir from the precursor alone, if its residues can form solids, and its carbon graphite, with no barrier": [0.028, 0, 0, 1.7, 4.9, 49, 570], "still_changing_in_the_last_cycle": "300 °C", "earlier_cycles_that_did_grow_where_the_last_doesn't,_if_ten_or_more": {"300 °C": 39, "325 °C": 31, "350 °C": 15}, "C left in broken ligands by its first dose": [8.7, 12, 13, 12, 12, 12, 12], "at_400_°C_where_the_cycles_give_no_growth": {"left_on_each_nm2": {"CH3C(C)C*": 4.2, "N*": 1.7}, "most_limiting_step": "CH3CC* → CH3C* + C*, in the dose and purge of (CH3)3CNH2. Its barrier on the bare face is 0.73 eV. Made ten times faster both ways, it raises the growth a few cycles later from 0.08 to 0.64, the most of 33 tried that pile up no residue. Over the last 20 of 200 more cycles the mean growth is 0.64 with that haste, and 0.08 without."}}, "optB88-vdW": {"outcomes": {"50 to 375 °C": "no growth of Ir, with solid C favoured", "400 to 650 °C": "unlimited growth, with solid C favoured"}, "°C": [100, 150, 200, 250, 300, 350, 400], "Ir in a cycle": [0, 0, 0, 0.008, 0.0055, 0.026, 0.25], "Ir from the precursor alone, with no sink for its carbon": [0, 0, 0, 0.0094, 0.035, 0.14, 0.59], "Ir from the precursor alone, if its residues can form solids, and its carbon graphite, with no barrier": [0, 0.0062, 0.85, 4.1, 30, 450, 5000], "C left in broken ligands by its first dose": [8.8, 12, 12, 12, 12, 11, 9.3], "at_375_°C_where_the_cycles_give_no_growth": {"left_on_each_nm2": {"CH3C(C)C*": 4.0, "N*": 2.0, "C*": 0.12, "CH*": 0.053}, "most_limiting_step": "C2H2* → C2H2(g), in the dose and purge of (CH3)3CNH2. Its barrier on the bare face is 2.89 eV. Made ten times faster both ways, it raises the growth a few cycles later from 0.076 to 0.38, the most of 35 tried that pile up no residue. Over the last 20 of 200 more cycles the mean growth is 0.38 with that haste, and 0.076 without."}}, "RPBE": {"outcomes": {"50 to 200 °C": "no growth of Ir", "225 to 650 °C": "no growth of Ir, with solid C favoured"}, "°C": [100, 150, 200, 250, 300, 350, 400], "Ir in a cycle": [0, 0, 0, 0, 0, 0, 0], "Ir from the precursor alone, with no sink for its carbon": [0, 0, 0, 0, 0, 0, 0], "Ir from the precursor alone, if its residues can form solids, and its carbon graphite, with no barrier": [0, 0, 0, 0, 0, 0, 0], "C left in broken ligands by its first dose": [0, 0, 0, 0, 0, 0.0058, 0.012], "at_400_°C_where_the_cycles_give_no_growth": {"left_on_each_nm2": {"C*": 2.7}, "most_limiting_step": "The face is still slowly filling with C, of which the doses remove less than they bring."}}, "rev-vdW-DF2, if every adsorbate crowds every other": {"50 to 350 °C": "no growth of Ir, with solid C favoured", "375 to 650 °C": "unlimited growth, with solid C favoured"}}, "one_simulated_cycle": {"about": "Cycle 10 of rev-vdW-DF2's simulation at 400 °C, on each nm². Only the largest amounts are given.", "doses": [{"dose": "Ir(CH2CHCH2)3", "gases_given_off_less_taken_up": {"C2H2(g)": 0.51, "H2(g)": 0.32, "HCN(g)": 0.21, "Ir(CH2CHCH2)3(g)": -0.1}, "left_after_its_purge": {"CH3C(C)C*": 3.7, "N*": 0.74, "C*": 0.26, "CHCHC*": 0.18, "CH*": 0.14, "C2*": 0.12}}, {"dose": "(CH3)3CNH2", "gases_given_off_less_taken_up": {"H2(g)": 2.9, "C2H2(g)": 1.2, "(CH3)3CNH2(g)": -0.84, "HCN(g)": 0.63}, "left_after_its_purge": {"CH3C(C)C*": 3.9, "N*": 0.94, "C*": 0.19, "CH*": 0.1, "CHCHC*": 0.099, "C2*": 0.092}}]}, "simulated_window_up_to_400_°C": {"rev-vdW-DF2": "none", "r²SCAN+rVV10": "none", "optB88-vdW": "none", "RPBE": "none", "agreement": "No functional has one.", "rev-vdW-DF2, if every adsorbate crowds every other": "none"}}